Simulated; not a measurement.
{"formula": "Zr2Ru5GeSi2", "space_group": "P4/mbm", "property": "plasma frequency and Fermi velocity", "method": {"name": "r²SCAN", "program": "The DFT code and BoltzTraP2 26.3.1", "known_error": "In our tests on 28 metals, its plasma frequencies missed the measured ones by 13% in the median and were mostly too high, most of all in the magnets Fe and FeSn, at 1.7 and 2.6 times the measured."}, "notes": ["BoltzTraP2 interpolated the bands from 495 irreducible k-points. The sums over the Fermi surface are at 300 K, without spin–orbit coupling. The plasma frequency is Drude's, unscreened. All electrons are taken to have one mean free path λ, which isn't calculated. Correlations that make electrons heavier are left out."], "caution": "Some of these results are doubtful; see the notes after them.", "values": {"plasma_frequency_eV": 2.41, "rms_fermi_velocity_1e5_m_per_s": 3.55, "resistivity_times_mean_free_path_1e-16_ohm_m2": 33.7, "lowest_plasma_frequency_eV": 1.14, "highest_plasma_frequency_eV": 3.85, "resistivity_times_mean_free_path_along_best_axis_1e-16_ohm_m2": 14.7, "resistivity_times_mean_free_path_along_worst_axis_1e-16_ohm_m2": 95.1}, "structure": {"cell": {"a": 9.72, "c": 3.162}, "sites": [["Zr", "4g", 0.1727, 0.6727, 0], ["Ru", "2c", 0, 0.5, 0.5], ["Ru", "8j", 0.067, 0.2046, 0.5], ["Ge", "2a", 0, 0, 0], ["Si", "4g", 0.3719, 0.8719, 0]], "relaxed_in": "r²SCAN", "starting_structure": "a calculated one from the Alexandria database"}, "ground_state": {"method": "r²SCAN", "program": "dft", "energy_above_hull_meV_per_atom": 11, "magnetic_order": "none"}, "notes_on_the_results": {"notes": ["The plasma frequency is 1.14 eV in the ab plane and 3.85 along c, with a root mean square of 2.41. On their own k-mesh, these sums have 0.26 states per eV and atom at the Fermi level.", "The resistivity times λ is 95.1 × 10⁻¹⁶ Ω m² in the ab plane and 14.7 along c, with a harmonic mean of 33.7.", "Its free electrons move almost only along one direction. Such a metal often opens a gap by a Peierls distortion, which needs a larger cell or less symmetry than the relaxation allows."]}, "run_times": {"this_property": ["r²SCAN single point with band energies, 7 runs (20 atoms, 144 k-points): from 12 s (bands at 42 k-points) to 57 s (bands at 495 k-points) on 16 vCPUs, summing to 4.2 min.", "BoltzTraP2, band interpolation and Boltzmann transport, 4 runs (20 atoms): from 3 s (10 bands, 42 irreducible k-points) to 6 s (10 bands, 495 irreducible k-points) on 4 vCPUs (AMD EPYC), summing to 15 s.", "Together these used 68 vCPU-minutes."]}}